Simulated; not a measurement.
{"formula": "Sc11Ga4Al9", "space_group": "Cmmm", "property": "magnetic ground state among collinear orders", "method": {"name": "r²SCAN", "program": "dft", "known_error": "On metals with no moment on V to Ni or in an f shell in our tests, it told rightly whether a magnet has a net moment or is an antiferromagnet in 4 of 7, gave moments to 7 of 18 that have no magnetic order, and made weak magnets' moments several times too large. Its competing phases and elements may have used any of our builds. Put on one zero, their energies agreed within 0.13 meV per atom in nine of ten, but about one magnetic run in fifty ended in another state."}, "notes": ["The moments are spins alone, and a site's is that within a sphere whose radius is about 0.4 of its atom's shortest bond.", "A label such as Sc3 counts that element's sites, in the structure's order."], "caution": "Some of these results are doubtful; see the notes after them.", "structure": {"cell": {"a": 13.342, "b": 20.422, "c": 3.333}, "sites": [["Sc", "2a", 0, 0, 0], ["Sc", "4g", 0.2969, 0, 0], ["Sc", "4i", 0, 0.1632, 0], ["Sc", "4i", 0, 0.3706, 0], ["Sc", "8p", 0.2282, 0.1783, 0], ["Ga", "8q", 0.1579, 0.3984, 0.5], ["Al", "2c", 0.5, 0, 0.5], ["Al", "8q", 0.1036, 0.2682, 0.5], ["Al", "8q", 0.1412, 0.0736, 0.5]], "relaxed_in": "r²SCAN", "starting_structure": "a calculated one from the Alexandria database"}, "values": {"magnetic_order": "antiferromagnetic", "kind_of_order_is_decided_in_this_method": true, "net_moment_μB_per_formula_unit": 0.0, "site_moments_μB": {"Sc3": [0.22, -0.22], "Sc5": [0.06, -0.06]}, "list_of_orders": [{"order": "the ground state's order (spins opposed in none of the Sc3–Sc3 pairs at 3.33 Å, 1/3 at 6.67 Å and all at 7.56 Å)", "energy_meV_per_magnetic_atom": -5.1}, {"order": "spins opposed in all of the Sc3–Sc3 pairs at 3.33 Å, 1/3 at 6.67 Å and none at 7.56 Å", "energy_meV_per_magnetic_atom": -3.4}, {"order": "spins opposed in none of the Sc3–Sc3 pairs at 3.33 Å, 1/3 at 6.67 Å and half at 7.56 Å", "energy_meV_per_magnetic_atom": -2.7}, {"order": "spins opposed in all of the Sc3–Sc3 pairs at 3.33 Å, 1/3 at 6.67 Å and half at 7.56 Å", "energy_meV_per_magnetic_atom": -2.3}, {"order": "parallel spins", "energy_meV_per_magnetic_atom": 0}]}, "ground_state": {"method": "r²SCAN", "program": "dft", "energy_above_hull_meV_per_atom": 57}, "notes_on_the_results": {"notes": ["By their coarse meshes of k-points, the list's energies can be several meV off.", "Spins are parallel out to 3.33 Å, and opposed in 1/3 of the Sc3–Sc3 pairs at 6.67 Å and in all at 7.45 Å. The spins form alternating (110) layers, 3.6 to 7.5 Å apart. DFT often gives a metal weak moments that the real one lacks, so this one's may not be real.", "This is the lowest state found from 14 collinear starts. The list's distances and energies, per magnetic atom, are from rougher runs with fewer k-points, on the structure relaxed from parallel spins. With the full k-points, and relaxed only where that promised a gain, this state lies 4.9 meV per magnetic atom below parallel spins. Relaxing this order promised next to no gain, so its structure is the one to which the parallel start relaxed. The list leaves out further states, from −1.9 up. The atoms that count as magnetic here are 2/11 of the Sc."]}}